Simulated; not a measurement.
{"formula": "Pb2UO2(PO4)2", "space_group": "P-1", "property": "vacancy", "of": {"defect": "U vacancy", "charge": 0}, "method": {"name": "r²SCAN supercell, relaxed in a fixed cell", "program": "dft", "known_error": "In 25 pure metals the vacancy's energy was 0.3 eV from the measured one on average and up to 1.1 eV off, and five vacancies other than O's in compounds with a gap were 0.2 to 1.1 eV too low; no alloy or metallic compound was checked, and of magnetic compounds only two oxides, whose O vacancies were 0.3 and 0.9 eV too high."}, "notes": ["It is in a supercell of 90 atoms that repeats every 10.3 Å.", "In the compound the chemical potential of U is at most its element's, and wherever it is lower, the vacancy costs less by as much.", "Only the neutral defect was calculated, though in a crystal with a gap a charged one may cost less.", "The values leave out spin–orbit coupling.", "The remaining notes are on the crystal's structure and ground state.", "Where empty 5f levels set the gap, that in r²SCAN can be far narrower than a hybrid functional's, and we haven't tested it against measurement.", "With spin–orbit coupling a gap in r²SCAN is usually too narrow, so it needn't be nearer the real one than the gap without."], "caution": "Some of these results are doubtful; see the notes after them.", "structure": {"cell": {"a": 6.682, "b": 6.873, "c": 10.485, "alpha": 86.09, "beta": 78.15, "gamma": 81.61}, "sites": [["Pb", "2i", 0.233, 0.45, 0.2274], ["Pb", "2i", 0.2259, 0.7993, 0.548], ["U", "2i", 0.3856, 0.1164, 0.8395], ["P", "2i", 0.1329, 0.9663, 0.1823], ["P", "2i", 0.2208, 0.3165, 0.5501], ["O", "2i", 0.0345, 0.1399, 0.851], ["O", "2i", 0.0436, 0.1601, 0.2475], ["O", "2i", 0.0923, 0.1637, 0.5205], ["O", "2i", 0.0876, 0.4829, 0.6329], ["O", "2i", 0.2651, 0.8273, 0.2659], ["O", "2i", 0.2993, 0.0046, 0.0587], ["O", "2i", 0.3371, 0.413, 0.425], ["O", "2i", 0.3569, 0.3631, 0.8921], ["O", "2i", 0.3811, 0.2048, 0.6258], ["O", "2i", 0.4272, 0.8662, 0.7881]], "relaxed_in": "r²SCAN", "starting_structure": "a measured one from the Crystallography Open Database"}, "values": {"formation_energy_with_its_atom_put_in_its_element_eV": 15.99, "the_same_with_no_atom_moved_eV": 22.7, "element_as": "α-U (space group Cmcm)", "change_of_net_moment_muB": 2.0}, "ground_state": {"method": "r²SCAN", "program": "dft", "energy_above_hull_meV_per_atom": 0, "magnetic_order": "none"}, "notes_on_the_results": {"notes": ["Those differ slightly, which adds to the error of any difference between the runs, and can by itself fail a check.", "Relaxing moves the nearest atoms: 2 O by 0.15 to 0.71 Å outwards. That counts only the distance from the site, and the whole move is up to 3.26 Å. The distances that shorten by 0.4 Å or more, to under 3.6 Å, are 1 O–P from 3.71 to 1.50 Å, 1 O–O from 2.94 to 1.21 Å, 1 O–Pb from 2.87 to 2.15 Å, 1 O–Pb from 2.91 to 2.26 Å, 1 O–Pb from 5.98 to 2.50 Å, 1 P–Pb from 4.07 to 3.48 Å and 17 more, which may include new bonds. Further out, 2 O move by 0.9 to 3.0 Å.", "The crystal's gap in r²SCAN is 2.12 eV, and the vacancy leaves 2.0 empty states in it, about 1.4 eV above the valence band.", "A learned potential (PET-OMat) gave DFT its first guess. It also pushed the atoms around this vacancy to look for other minima, and the lowest that it reached in that way led DFT to a higher form. Ten further starting structures for DFT had a new bond or two between the vacancy's anions, or one anion moved into the empty site. One of the second kind gave the lowest form. Also relaxed: the same site from a pushed guess, 0.52 eV higher (its largest move is O's 2.07 Å and its shortest new contact is O–O at 1.17 Å); the same site from its first guess, 0.57 eV higher (its largest move is O's 2.12 Å and its shortest new contact is O–O at 1.17 Å); the same site from a starting structure with bonded anions, 0.92 eV higher (its largest move is O's 1.63 Å and its shortest new contact is O–O at 1.17 Å); the same site from a starting structure with an anion in the empty site, 1.21 eV higher; the same site from a starting structure with bonded anions, 2.03 eV higher; the same site from a starting structure with bonded anions, 3.11 eV higher; the same site from a starting structure with bonded anions, 3.38 eV higher; the same site from the undistorted crystal, 5.34 eV higher; the same site from a starting structure with bonded anions, 5.46 eV higher."]}, "run_times": {"this_property": ["The learned potential PET-OMat, relaxations of a supercell with a vacancy (89 atoms, 1 defect position): 3.0 min on 16 vCPUs (Intel Xeon).", "r²SCAN relaxation in a fixed cell, 21 runs (6 k-points): from 53 s (90 atoms, 7 steps) to 4.2 min (89 atoms, spin-polarised, 23 steps) on 16 vCPUs (AMD EPYC), summing to 48 min.", "r²SCAN single point, 29 runs: from 12 s (30 atoms, 36 k-points) to 1.8 min (89 atoms, 6 k-points, spin-polarised) on 16 vCPUs (AMD EPYC), summing to 27 min.", "r²SCAN single point (30 atoms, 18 k-points): 21 s on 4 vCPUs (AMD EPYC).", "r²SCAN single point, 2 runs (89 atoms, 6 k-points, spin-polarised): 2.8 to 3.6 min each on 16 vCPUs (AMD EPYC).", "Together these used 22 vCPU-hours.", "Its runs, timed or not, include those on the perfect crystal, but not any shared ones behind its element's energy."]}}